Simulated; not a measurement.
{"formula": "BiCr2SbO8", "space_group": "Cmmm", "property": "magnetic ordering temperature, exchange couplings and magnons", "method": {"name": "r²SCAN+U (U = 1 eV on Cr) fit to collinear orders' energies, with a classical Monte Carlo", "program": "The DFT code and UppASD 6.0.2", "known_error": "On oxides and fluorides with a U it was mostly too low, and came within a quarter of the measured ordering temperature for 7 of 9 in our first test but only 1 of 11 in a second, where it gave 0.1 to 2 times the measured one, and it was far too high for a ferromagnetic iodide."}, "notes": ["These values belong to the calculated collinear order, which may well not be the real one, and another order would have others.", "The couplings are from the energies of collinear orders, with the relaxed crystal held. 19 runs were made, in cells of up to 24 atoms. The k-meshes have 72 to 150 points.", "The Curie–Weiss temperature is much rougher than an ordering temperature, and can have the wrong sign where couplings compete.", "A coupling's neighbours are the number of such pairs that an atom of its first site has, on average.", "With the same couplings, quantum spins S would have mean-field and Curie–Weiss temperatures (S + 1)/S times as large as these classical ones.", "With a U the couplings and magnons may still be too strong. Classical spins order too low, which can hide that in the temperature.", "The values leave out spin–orbit coupling.", "The remaining notes are on the crystal's structure and ground state.", "In our tests on oxides, the gap in r²SCAN with a U missed measured ones by 0.5 eV on average, and was about as often too wide as too narrow.", "r²SCAN+U can choose the wrong magnetic order, or give one to a crystal that really has none."], "caution": "Some of these results are doubtful; see the notes after them.", "values": {"neel_temperature_K": null, "mean_field_temperature_K": null, "curie_weiss_temperature_K": -27, "model_keeps_the_order": null, "magnon_bandwidth_meV": null, "mean_spins_with_what_they_induce_μB": {"Cr": 3.0}, "chief_couplings": [{"pair": "Cr–Cr", "distance_Å": 3.07, "neighbours": 1, "spins": "opposed", "J_meV": -2.64}, {"pair": "Cr–Cr", "distance_Å": 3.26, "neighbours": 1, "spins": "parallel", "J_meV": 6.37}, {"pair": "Cr–Cr", "distance_Å": 5.55, "neighbours": 4, "spins": "half opposed", "J_meV": -0.39}, {"pair": "Cr–Cr", "distance_Å": 5.65, "neighbours": 4, "spins": "half opposed", "J_meV": -1.07}, {"pair": "Cr–Cr", "distance_Å": 6.33, "neighbours": 2, "spins": "opposed", "J_meV": -0.75}, {"pair": "Cr–Cr", "distance_Å": 6.47, "neighbours": 2, "spins": "opposed", "J_meV": -1.15}, {"pair": "Cr–Cr", "distance_Å": 7.16, "neighbours": 2, "spins": "parallel", "J_meV": -0.11}, {"pair": "Cr–Cr", "distance_Å": 7.24, "neighbours": 2, "spins": "opposed", "J_meV": -0.43}]}, "structure": {"cell": {"a": 6.468, "b": 6.606, "c": 6.329}, "sites": [["Bi", "2a", 0, 0, 0], ["Cr", "4l", 0, 0.5, 0.2571], ["Sb", "2d", 0, 0, 0.5], ["O", "4g", 0.3175, 0, 0], ["O", "4h", 0.305, 0, 0.5], ["O", "8n", 0, 0.1995, 0.2634]], "relaxed_in": "r²SCAN+U (U = 1 eV on Cr)", "starting_structure": "a calculated one from the Alexandria database"}, "ground_state": {"method": "r²SCAN+U", "program": "dft", "energy_above_hull_meV_per_atom": 77, "magnetic_order": "antiferromagnetic"}, "notes_on_the_results": {"notes": ["They are fitted to E = −Σ J e·e over pairs of unit vectors, so a positive J favours parallel spins. There are 9 couplings, out to 7.2 Å, which take in those of longer bonds. Of the couplings, 1 is too small to tell from none, and taken as none. The fit has no separate term for one bond within that reach, at 6.61 Å, so its coupling is either missing or taken in by others. The fit misses the energies by 0.09 meV per spin, where those energies span 13 meV per spin.", "All of one atom's couplings add up to: Cr +13.4 meV. In such a sum each counts as positive where it favours this order. In the model, parallel spins lie 10 meV per spin above this order, with the structure held.", "Cooled in UppASD, the model ends in a spiral or canted state, 0.16 meV per spin below this order. That gain is 2.3% of the cooled state's energy. In that state the Cr–Cr pairs at 5.65 Å that are parallel in this order have a mean cosine of −0.22, and the Cr–Cr pairs at 5.65 Å that are opposed in this order have a mean cosine of −0.31. The gain is under twice what the fit misses its own energies by, so it doesn't show which state is really lower.", "In a classical Monte Carlo (UppASD) the cooled state orders at 25 K, against 53 K in mean field. Since that state isn't the collinear order that was calculated, neither of its temperatures is given as a value."]}, "run_times": {"this_property": ["r²SCAN+U single point, 17 runs (24 atoms, spin-polarised): from 8 s (75 k-points) to 23 s (72 k-points) on 16 vCPUs (AMD EPYC), summing to 3.7 min.", "r²SCAN+U single point, 2 runs (12 atoms, 150 k-points, spin-polarised): 16 to 27 s each on 4 vCPUs (AMD EPYC).", "UppASD, classical Heisenberg Monte Carlo temperature scan with the model's ground state (4 spins and 36 couplings per cell, supercells of some thousands of spins): 18 s on 16 vCPUs (Intel Xeon).", "Together these used 67 vCPU-minutes."]}}